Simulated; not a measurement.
{"formula": "LaGaOS2", "space_group": "Pbcm", "property": "Seebeck coefficient against doping and temperature", "of": {"carriers": "electrons"}, "method": {"name": "Boltzmann equation at a constant relaxation time, on HSE06's bands with spin–orbit coupling, as our own script fitted them to its levels and r²SCAN's", "program": "The DFT code and BoltzTraP2 26.3.1", "known_error": "In our only tests with gaps over 1 eV in r²SCAN, on three oxides and TiCoSb, whose gaps reach 2.2 eV, it fell short of all 14 measured coefficients, typically by a third. Our checks add no k-points between the lines that a note describes, so a value can occasionally be off by several times what they show, above all where many bands cross near an edge, as in a supercell."}, "notes": ["Each mass is that of one parabolic band with as many electrons and the same conductivity or Seebeck coefficient.", "The values without an axis are for grains of all orientations side by side.", "While one sign of carrier conducts, the coefficient depends on how the relaxation time changes with energy, and not on its length. The second set of values has scattering in proportion to the density of states, which in doped crystals missed measurements by more, nearly always falling short, and sometimes had the wrong sign.", "Doping only moves the Fermi level in the static crystal's bands, which is crude at 10²¹ per cm³. Phonon drag and polarons are left out, and whether the crystal can be so doped or so heated isn't calculated.", "The remaining notes are on the crystal's structure and ground state.", "A real form can lie above another if it is made at high pressure or temperature. DFT can also misrank two forms, as r²SCAN puts rutile above anatase, and hcp Co above bcc.", "The gap in r²SCAN is typically 20 to 30% too narrow, by our tests."], "structure": {"cell": {"a": 5.791, "b": 11.51, "c": 5.574}, "sites": [["La", "4d", 0.1501, 0.1075, 0.25], ["Ga", "4d", 0.4815, 0.8351, 0.25], ["O", "4c", 0.3758, 0.25, 0], ["S", "4d", 0.0999, 0.8452, 0.25], ["S", "4d", 0.3427, 0.5096, 0.25]], "relaxed_in": "r²SCAN", "starting_structure": "a calculated one from the Materials Project"}, "values": {"net_doping_per_cm3": [1e+18, 1e+19, 1e+20, 1e+21], "seebeck_coefficient_microvolt_per_K": {"300 K": [-432, -239, -79, -22], "600 K": [-523, -327, -150, -52], "900 K": [-585, -388, -204, -82]}, "seebeck_coefficient_with_scattering_by_density_of_states_microvolt_per_K": {"300 K": [-388, -198, -46, 51], "600 K": [-472, -277, -102, 26], "900 K": [-526, -329, -146, 1]}, "seebeck_coefficient_by_axis_microvolt_per_K": {"a": {"300 K": [-434, -240, -79, -21], "600 K": [-525, -329, -152, -54], "900 K": [-589, -392, -209, -87]}, "b": {"300 K": [-430, -237, -79, -27], "600 K": [-523, -327, -151, -59], "900 K": [-588, -391, -208, -88]}, "c": {"300 K": [-434, -241, -80, -17], "600 K": [-523, -326, -146, -40], "900 K": [-579, -382, -196, -69]}}, "conductivity_over_relaxation_time_1e18_per_ohm_m_s": {"300 K": [0.045, 0.45, 4.3, 35], "600 K": [0.043, 0.43, 4.1, 32], "900 K": [0.04, 0.4, 3.9, 27]}, "conductivity_over_relaxation_time_by_axis_1e18_per_ohm_m_s": {"a": {"300 K": [0.034, 0.34, 3.2, 28], "600 K": [0.033, 0.32, 3.1, 25], "900 K": [0.031, 0.31, 3.0, 22]}, "b": {"300 K": [0.057, 0.56, 5.2, 47], "600 K": [0.053, 0.53, 5.0, 43], "900 K": [0.05, 0.5, 4.8, 36]}, "c": {"300 K": [0.045, 0.45, 4.4, 30], "600 K": [0.043, 0.43, 4.1, 27], "900 K": [0.04, 0.4, 3.8, 24]}}, "fermi_level_above_the_conduction_band_bottom_eV": {"300 K": [-0.06, 0.0, 0.12, 0.48], "600 K": [-0.19, -0.06, 0.1, 0.44], "900 K": [-0.33, -0.15, 0.06, 0.39]}, "conductivity_mass_in_electron_masses": {"300 K": [0.62, 0.62, 0.66, 0.81], "600 K": [0.65, 0.66, 0.69, 0.89], "900 K": [0.7, 0.7, 0.73, 1.0]}, "seebeck_mass_in_electron_masses": {"300 K": [0.62, 0.62, 0.59, 0.74], "600 K": [0.63, 0.63, 0.66, 0.88], "900 K": [0.68, 0.68, 0.71, 0.95]}, "highest_power_factor_over_relaxation_time_1e10_W_per_m_K2_s": {"300 K": 3.2, "600 K": 10, "900 K": 20}, "doping_at_that_power_factor_per_cm3": {"300 K": 4e+19, "600 K": 4e+20, "900 K": 4e+20}, "seebeck_coefficient_at_that_power_factor_microvolt_per_K": {"300 K": -140, "600 K": -86, "900 K": -116}, "with_a_coefficient_of_at_least_100_microvolt_per_K": {"highest_power_factor_over_relaxation_time_1e10_W_per_m_K2_s": {"600 K": 10}, "doping_at_that_power_factor_per_cm3": {"600 K": 3e+20}, "seebeck_coefficient_at_that_power_factor_microvolt_per_K": {"600 K": -100}}, "gap_of_these_bands_eV": 3.04}, "ground_state": {"method": "r²SCAN", "program": "dft", "energy_above_hull_meV_per_atom": 13, "magnetic_order": "none"}, "notes_on_the_results": {"notes": ["The bands are r²SCAN's, corrected by a fit to HSE06's own levels at 47 k-points. Near the edges the fit misses a point that is left out of it by about 16 meV, on average.", "The bands have a gap of 3.04 eV, against a gap of 2.34 eV in r²SCAN with spin–orbit coupling. HSE06 places f bands only roughly, so these results would be unreliable if the narrow f bands of La lay near a band edge, which this calculation doesn't tell.", "Within 0.3 eV of their bottom, the conduction bands have minima at Γ (one valley).", "The sums count the calculated bands' states within 1.2 eV of the band edges, with BoltzTraP2's limit on the Fermi function's argument (fd._FD_XMAX) set to 60. For the second set, our script finds the mean squared velocity at each energy in bins of 0.005 meV, on up to eight randomly shifted k-meshes.", "BoltzTraP2 interpolated the bands from 729 k-points that symmetry leaves distinct, and misses further points near the edges by about 1 meV. The crystal's lattice planes lie up to 11.5 Å apart, so each k-point near a band edge was put on a line of 16 across the zone, at right angles to those planes. As a check, the sums were repeated with lines of half as many, and with a Fourier series that is smoother from one line to the next, each time with other random shifts. That changes the given tables of Seebeck coefficients and conductivities by 2% or less, with a coefficient's size taken as at least 86 μV/K and at most 500.", "The highest power factor is sought among the dopings of 10¹⁷ to 10²¹ per cm³ that give the coefficient the carriers' own sign, and leave the Fermi level within 0.5 eV of the gap. At 600 K its coefficient is under 100 μV/K in size, so the carriers' own conduction of heat would leave a poor thermoelectric.", "The remaining notes are on the crystal's structure and ground state.", "The crystal lies 13 meV per atom above another structure of this formula, one built by analogy with a form of LaGaOSe₂, in space group Pca2_1."]}, "run_times": {"this_property": ["r²SCAN+SOC single point with band energies, 13 runs (20 atoms, 24 k-points): from 15 s (bands at 4 k-points) to 5.0 min (bands at 79 k-points) on 16 vCPUs, summing to 25 min.", "Gaussian-process model of a hybrid's correction to the bands, 4 runs: 2 to 3 s each on 4 vCPUs (Intel Xeon), summing to 9 s.", "HSE06+SOC single point with band energies, 3 runs (20 atoms, 8 k-points, light settings): from 5.0 min to 5.9 min (both of those: bands at 12 k-points) on 16 vCPUs (AMD EPYC), summing to 16 min.", "BoltzTraP2, band interpolation and Boltzmann transport, 3 runs (20 atoms, 13 bands): from 17 s (387 irreducible k-points) to 27 s (729 irreducible k-points) on 4 vCPUs (Intel Xeon), summing to 67 s.", "BoltzTraP2, band interpolation and search for valleys (20 atoms, 13 bands, 181 irreducible k-points): 3 s on 4 vCPUs (Intel Xeon).", "Together these used 11 vCPU-hours."]}}